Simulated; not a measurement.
{"formula": "La4RhBr5", "space_group": "C2/m", "property": "relaxed structure and formation energy", "method": {"name": "r²SCAN+rVV10", "program": "dft"}, "notes": ["DFT took every step of the relaxation. No distortion of lower symmetry was looked for, except any that an order of spins or orbitals brings, so the crystal may be unstable against one.", "The hull is built from a list of measured and predicted phases of these elements, in the same method. Most of those were relaxed by a learned potential and then loosely by DFT, which in a few left the potential's cell as it was.", "In our tests the cohesive energies of 22 transition metals missed by 0.4 eV per atom on average, and a compound carries its elements' errors in proportion.", "The states at the Fermi level are averaged over about 0.1 eV.", "A label such as La1 counts that element's sites, in the structure's order.", "The formation energy is relative to double hcp La, fcc Rh and solid Br₂.", "Without a U, r²SCAN+rVV10 can turn an insulating oxide or halide with moments into a metal.", "r²SCAN+rVV10 can give a metal moments that are too large, or that the real one lacks, and can choose the wrong order."], "caution": "Some of these results are doubtful; see the notes after them.", "values": {"formation_energy_eV_per_atom": -1.765, "energy_above_hull_meV_per_atom": 9, "cohesive_energy_eV_per_atom": 4.78, "band_gap_eV": 0.0, "states_at_fermi_level_per_eV_per_atom": 0.13, "unenhanced_sommerfeld_coefficient_mJ_per_K2_per_mol_of_atoms": 0.3, "density_g_per_cm3": 5.68, "volume_Å3_per_atom": 30.95, "magnetic_order": "antiferromagnetic", "kind_of_order_is_decided_in_this_method": true, "net_moment_μB_per_formula_unit": 0.0, "dimensions_of_bonding": 3, "is_polar": false, "nearest_neighbours_Å": {"La–Rh": 2.72, "La–Br": 3.07}, "neighbours": {"La1": "2 Rh at 2.73 Å (94° apart) and 4 Br (2 at 3.07, 1 at 3.14 and 1 at 3.15 Å)", "La2": "2 Rh at 2.72 and 2.73 Å (96° apart), 4 Br (2 at 3.08 and 2 at 3.17 Å) and 1 La at 3.65 Å", "La3": "6 Br at 3.13 to 3.34 Å, 1 Rh at 3.24 Å and 1 La at 3.77 Å [distorted LaBr₆ trigonal prism]", "Rh": "6 La (1 at 2.72, 3 at 2.73 and 2 at 3.24 Å) [octahedron, uneven bonds, angles 84 to 95°]", "Br1, Br2 and Br3": "4 La at 3.07 to 3.28 Å", "Br4": "4 La at 3.08 to 3.34 Å"}, "lowest_mixture_of_other_formulas": [{"formula": "La3RhBr3", "space_group": "I4_132", "share_of_atoms": 0.7, "formation_energy_eV_per_atom": -1.644, "structure_is_by_analogy": true}, {"formula": "La2Br5", "space_group": "P2_1/m", "share_of_atoms": 0.233, "formation_energy_eV_per_atom": -2.213, "structure_is_from": "the Materials Project"}, {"formula": "LaBr", "space_group": "P6_3/mmc", "share_of_atoms": 0.067, "formation_energy_eV_per_atom": -1.605, "structure_is_by_analogy": true}], "energy_above_that_mixture_meV_per_atom": 9}, "structure": {"cell": {"a": 9.452, "b": 17.98, "c": 8.057, "beta": 115.27}, "sites": [["La", "4i", 0.2827, 0, 0.392], ["La", "4i", 0.2864, 0, 0.8928], ["La", "8j", 0.002, 0.3197, 0.7346], ["Rh", "4i", 0.4992, 0, 0.2509], ["Br", "2a", 0, 0, 0], ["Br", "2c", 0, 0, 0.5], ["Br", "8j", 0.2089, 0.1672, 0.357], ["Br", "8j", 0.2305, 0.1693, 0.8628]], "relaxed_in": "r²SCAN+rVV10", "before_relaxation": {"source": "a calculated one from the Alexandria database", "space_group": "C2/m", "cell": {"a": 19.491, "b": 4.113, "c": 8.966, "beta": 105.42}, "sites": [["La", "4i", 0.1568, 0, 0.1018], ["La", "4i", 0.4984, 0, 0.216], ["Rh", "2a", 0, 0, 0], ["Br", "2c", 0, 0, 0.5], ["Br", "4i", 0.3272, 0, 0.1523], ["Br", "4i", 0.3346, 0, 0.6423]]}}, "notes_on_the_results": {"notes": ["The crystal's relaxation began in space group C2/m with 10 atoms in the primitive cell, and didn't keep that symmetry.", "Through their 4 Br, La1 and La2 each share an edge with 1 La, and corners with 10 La (La–Br–La 79 to 180°). Through its 6 Br, La3 shares edges with 6 La, and corners with 6 La (La–Br–La 85 to 158°). That count leaves out Rh.", "Started from a learned potential's guess instead, DFT relaxes the crystal into another form, which isn't clearly lower.", "Another structure of this formula, one from Alexandria in space group C2/m too but with its atoms arranged differently, lies 21 meV per atom above the crystal."], "on_the_method": {"known_error": "On compounds with a large volume per atom in our tests, it missed measured formation enthalpies by 0.06 eV per atom and volumes by 1.7% on average. Its competing phases and elements may have used any of our builds. Put on one zero, their energies agreed within 0.13 meV per atom in nine of ten, but about one magnetic run in fifty ended in another state."}}, "run_times": {"relaxation_and_ground_state": ["The learned potential PET-MAD, first guess at the structure, which DFT may not use (10 atoms): 10 s on 4 vCPUs (AMD EPYC).", "r²SCAN+rVV10 single point, 7 runs (10 atoms): from 15 s (64 k-points, light settings) to 61 s (36 k-points, spin-polarised) on 4 vCPUs (Intel Xeon), summing to 2.8 min.", "r²SCAN+rVV10 single point, 41 runs (spin-polarised): from 5 s (10 atoms, 80 k-points, light settings) to 76 s (10 atoms, 288 k-points) on 16 vCPUs, summing to 16 min.", "r²SCAN+rVV10 relaxation, 29 runs: from 9 s (10 atoms, 160 k-points, 4 steps) to 5.6 min (40 atoms, 40 k-points, spin-polarised, 8 steps) on 16 vCPUs, summing to 37 min.", "r²SCAN+rVV10 single point with band energies (40 atoms, 96 k-points, bands at 144 k-points, spin-polarised): 3.9 min on 16 vCPUs (AMD EPYC).", "Together these used 15 vCPU-hours."]}}